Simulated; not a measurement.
{"material": "Pm-3m ScPt₃(110) on Pm-3n W(110)", "family": "joints between two conductors", "design": {"substrate": "W Pm-3n", "film": "ScPt3", "fit": 1}, "method": "One abrupt interface between two stoichiometric slabs in vacuum, at 0 K, with the film strained to the substrate. Indices are on the axes of each space group's standard setting. Each crystal was relaxed beforehand in r²SCAN+rVV10 in VASP. The learned potential PET-MAD ranked its faces and endings, and with D3 chose the arrangement, and but for magnetic metals and some other magnets set the film's thinning and inner displacements and each slab's far face, which DFT holds as they are. r²SCAN+rVV10 in our DFT code (PAW, 480 eV, dipole correction) relaxed up to 6 Å on each side of the interface, and the same atoms of each slab alone, for up to three pairs of endings. The values are those of the pair with the highest work of separation less the cost of its two cuts, which is the potential's less what the bare slabs gain in DFT.", "check_against_measurements": {"summary": "The works were compared with published values for 30 pairs. The 6 pairs of solid elements, whose values rest on estimated surface energies, were 0.27 J/m² off (root mean square), but the 24 of a metal on a carbide, nitride or boride, mostly measured as liquid drops and then raised by 28% (the median by which the solid metals' calculated surface energies exceed their liquids' measured surface tensions), were 1.3 J/m² too high on average, and their differences hardly beat predicting none (1.15 against 1.26 J/m²). The work functions of 41 faces, nearly all of elements, were 0.31 eV off, and 0.11 eV too low on average. Works between other compounds, and the distance, are unchecked. About a fifth of the library was added after this comparison: most of its magnets, ordered alloys and semimetals, every crystal of over 24 atoms, and those with Pr, Nd or a noble gas.", "properties": {"work of separation": {"bar": "missed, with an error in a change of 1.18 J/m², against a bar of 0.45 and 1.44 for predicting no change", "least_change_taken_as_resolved": "1.45 J/m²"}, "contact potential": {"bar": "missed, with an error in a change of 0.41 eV, against a bar of 0.30 and 0.82 for predicting no change", "least_change_taken_as_resolved": "0.45 eV"}}}, "warnings": ["Nothing tests how far the two crystals would react in time, or whether this interface could be grown. Other faces, endings or oxygen contents can give very different values."], "substrate": {"formula": "W", "space_group": "Pm-3n", "lattice_lengths_A": [5.037, 5.037, 5.037], "face": "(110)", "cells_in_the_ending": 1, "outer_planes_before_relaxing": "W₂, W₂ at 0.9 Å, W₂ at 1.8 Å, W₂ at 2.7 Å", "bare_work_function_eV": 4.71}, "film": {"formula": "ScPt3", "space_group": "Pm-3m", "lattice_lengths_A": [3.973, 3.973, 3.973], "face": "(110)", "cells_in_the_ending": 1, "outer_planes_before_relaxing": "Pt₂, ScPt at 1.4 Å, Pt₂ at 2.8 Å", "on_the_relaxed_bare_face": "each element's outermost atom lies at a depth of 0.0 Å for Pt and 1.2 Å for Sc", "note": "The lattice lengths are the unstrained crystal's, and the bare levels the strained film's.", "bare_work_function_eV": 4.78}, "fit": "3 cells of ScPt₃(110) on 2 of W(110), with [1-11] along [1-10], in 71.8 Å² and 124 atoms; the film is strained by +3.5% and +3.5% in the plane and −2.1% along its normal", "values": {"work_of_separation_J_per_m2": 5.23, "shortest_distance_across_A": 2.57, "contact_potential_eV": 0.06}, "standard_errors": {}, "definitions": {"work_of_separation_J_per_m2": "The energy to part the interface into two relaxed slabs, with the film still strained.", "shortest_distance_across_A": "The shortest distance between an atom of the substrate and one of the film.", "contact_potential_eV": "The film's work function less the substrate's, on the bare faces that join."}, "search": ["the learned potential PET-MAD, with D3's dispersion, relaxed 32 placings of 4 pairs of endings, and has a work of separation of 5.49 J/m² for this one", "W ends, before relaxing and in one cell of its face, in W₂, W₂ at 0.9 Å, W₂ at 1.8 Å, W₂ at 2.7 Å", "ScPt₃ ends, before relaxing and in one cell of its face, in Pt₂, ScPt at 1.4 Å, Pt₂ at 2.8 Å"], "other_endings": ["in the same DFT with W ending in W, W₂ at 0.9 Å, W₂ at 1.8 Å, W₂ at 2.7 Å (the cut goes through a plane of W₂, and leaves it partly filled, with W), which ranks 0.35 J/m² behind: contact potential +0.62 eV and work of separation 5.07 J/m², with a bare work function of 4.15 eV for W and Pt–W nearest across (its joined cell's furthest atom, of Pt, moved 1.02 Å)", "in the same DFT with ScPt₃ ending in ScPt, Pt₂ at 1.4 Å, ScPt at 2.8 Å, which ranks 1.13 J/m² behind: contact potential −0.90 eV and work of separation 4.10 J/m², with a bare work function of 3.82 eV for ScPt₃ and Pt–W nearest across (its joined cell's furthest atom, of Pt, moved 0.90 Å)"], "bonding": "shortest distance across 2.57 Å (Pt–W, the film's atom first); contacts within 1.17 times their covalent radii and 0.7 Å of both atoms' shortest: Pt–W 36.2 per nm² at 2.57–3.21 Å, Sc–W 2.8 per nm² at 3.12 Å", "structure": {"cell_A": [[0.0, 7.123, 0.0], [-10.074, 0.0, 0.0], [0.0, 0.0, 40.32]], "symbols": "W W W W W W W W W W W W W W W W W W W W W W W W W W W W W W W W W W W W W W W W W W W W W W W W W W W W W W W W W W W W W W W W Sc Pt Pt Pt Sc Pt Pt Pt Sc Pt Pt Pt Sc Pt Pt Pt Sc Pt Pt Pt Sc Pt Pt Pt Sc Pt Pt Pt Sc Pt Pt Pt Sc Pt Pt Pt Sc Pt Pt Pt Sc Pt Pt Pt Sc Pt Pt Pt Sc Pt Pt Pt Sc Pt Pt Pt Sc Pt Pt Pt", "substrate_atoms": 64, "positions_from_the_learned_potential_A": [[-3.77, 1.78, 6.77], [-1.25, 1.78, 6.77], [-2.52, 4.52, 7.46], [-5.03, 6.16, 7.46], [-5.04, 3.6, 8.25], [-2.51, 7.08, 8.25], [-2.52, 2.71, 9.23], [-5.04, 0.85, 9.23], [-3.78, 5.34, 10.1], [-1.26, 5.34, 10.11], [-2.52, 0.88, 10.98], [-5.04, 2.68, 10.98], [-5.04, 0.0, 11.88], [-2.52, 3.56, 11.88], [-2.52, 6.23, 12.77], [-5.04, 4.45, 12.77], [-3.78, 1.78, 13.66], [-1.26, 1.78, 13.66], [-2.52, 4.45, 14.55], [-5.04, 6.23, 14.55], [-5.03, 3.57, 15.44], [-2.52, 7.12, 15.44], [-2.51, 2.67, 16.34], [-5.05, 0.88, 16.34], [-3.78, 5.33, 17.22], [-1.26, 5.34, 17.22], [-2.54, 0.85, 18.09], [-5.02, 2.7, 18.1], [-5.11, 0.09, 19.05], [-2.44, 3.44, 19.04], [-2.6, 6.08, 19.77], [-4.96, 4.52, 19.86], [-8.81, 1.78, 6.77], [-6.29, 1.78, 6.77], [-7.56, 4.52, 7.46], [-10.07, 6.16, 7.46], [-10.07, 3.6, 8.25], [-7.55, 7.08, 8.25], [-7.55, 2.71, 9.23], [-10.07, 0.85, 9.23], [-8.82, 5.34, 10.1], [-6.3, 5.34, 10.11], [-7.56, 0.88, 10.98], [-0.0, 2.68, 10.98], [0.0, 0.0, 11.88], [-7.56, 3.56, 11.88], [-7.56, 6.23, 12.77], [0.0, 4.45, 12.77], [-8.81, 1.78, 13.66], [-6.3, 1.78, 13.66], [-7.56, 4.45, 14.55], [0.0, 6.23, 14.55], [-10.07, 3.57, 15.44], [-7.56, 7.12, 15.44], [-7.54, 2.68, 16.34], [-0.01, 0.89, 16.33], [-8.81, 5.36, 17.22], [-6.29, 5.34, 17.24], [-7.57, 0.86, 18.11], [-10.05, 2.71, 18.09], [-0.08, 0.12, 19.04], [-7.48, 3.47, 19.05], [-7.64, 6.16, 19.86], [-10.0, 4.6, 19.77], [-9.65, 4.15, 33.55], [-1.26, 1.77, 33.42], [-0.44, 6.5, 32.42], [-2.08, 4.17, 32.42], [-1.26, 1.77, 30.88], [-9.65, 4.15, 30.94], [-2.09, 4.16, 29.56], [-0.42, 6.52, 29.56], [-9.65, 4.15, 28.2], [-1.26, 1.77, 28.2], [-0.42, 6.52, 26.82], [-2.1, 4.15, 26.82], [-1.25, 1.77, 25.4], [-9.65, 4.14, 25.46], [-2.15, 4.13, 24.14], [-0.37, 6.54, 24.14], [-9.68, 4.07, 22.8], [-1.26, 1.78, 22.65], [-0.45, 6.54, 21.5], [-2.06, 4.14, 21.5], [-2.94, 6.53, 33.55], [-4.62, 4.15, 33.42], [-3.8, 1.75, 32.42], [-5.44, 6.55, 32.42], [-4.62, 4.15, 30.88], [-2.94, 6.53, 30.94], [-5.45, 6.53, 29.56], [-3.78, 1.77, 29.56], [-2.94, 6.52, 28.2], [-4.62, 4.15, 28.2], [-3.78, 1.77, 26.82], [-5.46, 6.52, 26.82], [-4.63, 4.15, 25.45], [-2.94, 6.53, 25.46], [-5.46, 6.55, 24.14], [-3.8, 1.78, 23.99], [-2.91, 6.6, 22.8], [-4.63, 4.02, 22.6], [-3.71, 1.76, 20.66], [-5.38, 6.49, 21.52], [-6.3, 1.78, 33.55], [-7.97, 6.52, 33.42], [-7.15, 4.12, 32.42], [-8.8, 1.8, 32.42], [-7.98, 6.52, 30.88], [-6.29, 1.78, 30.94], [-8.81, 1.78, 29.56], [-7.14, 4.14, 29.56], [-6.3, 1.77, 28.2], [-7.97, 6.52, 28.2], [-7.14, 4.15, 26.82], [-8.81, 1.77, 26.82], [-7.96, 6.52, 25.45], [-6.29, 1.77, 25.39], [-8.79, 1.76, 23.99], [-7.14, 4.12, 24.14], [-6.29, 1.78, 22.49], [-7.95, 6.66, 22.59], [-7.19, 4.19, 21.53], [-8.87, 1.79, 20.67]], "relaxed_positions_A": [[-3.77, 1.78, 6.77], [-1.25, 1.78, 6.77], [-2.52, 4.52, 7.46], [-5.03, 6.16, 7.46], [-5.04, 3.6, 8.25], [-2.51, 7.08, 8.25], [-2.52, 2.71, 9.23], [-5.04, 0.85, 9.23], [-3.78, 5.34, 10.1], [-1.26, 5.34, 10.11], [-2.52, 0.88, 10.98], [-5.04, 2.68, 10.98], [-5.04, 0.0, 11.88], [-2.52, 3.56, 11.88], [-2.52, 6.23, 12.77], [-5.04, 4.45, 12.77], [-3.78, 1.78, 13.66], [-1.26, 1.78, 13.66], [-2.52, 4.45, 14.55], [-5.04, 6.23, 14.55], [-5.03, 3.56, 15.45], [-2.53, 7.12, 15.44], [-2.51, 2.68, 16.37], [-5.05, 0.88, 16.37], [-3.78, 5.33, 17.24], [-1.26, 5.34, 17.22], [-2.53, 0.87, 18.1], [-5.04, 2.7, 18.13], [-5.07, 0.08, 19.08], [-2.47, 3.46, 19.07], [-2.55, 6.08, 19.77], [-5.0, 4.52, 19.89], [-8.81, 1.78, 6.77], [-6.29, 1.78, 6.77], [-7.56, 4.52, 7.46], [-10.07, 6.16, 7.46], [-10.07, 3.6, 8.25], [-7.55, 7.08, 8.25], [-7.55, 2.71, 9.23], [-10.07, 0.85, 9.23], [-8.82, 5.34, 10.1], [-6.3, 5.34, 10.11], [-7.56, 0.88, 10.98], [-0.0, 2.68, 10.98], [0.0, 0.0, 11.88], [-7.56, 3.56, 11.88], [-7.56, 6.23, 12.77], [0.0, 4.45, 12.77], [-8.81, 1.78, 13.66], [-6.3, 1.78, 13.66], [-7.56, 4.45, 14.55], [0.0, 6.23, 14.55], [-10.07, 3.56, 15.44], [-7.56, 7.12, 15.45], [-7.54, 2.68, 16.37], [-0.01, 0.88, 16.37], [-8.81, 5.35, 17.24], [-6.3, 5.34, 17.26], [-7.55, 0.86, 18.13], [-10.07, 2.7, 18.1], [-0.05, 0.1, 19.07], [-7.52, 3.48, 19.08], [-7.59, 6.16, 19.89], [-10.04, 4.61, 19.77], [-9.65, 4.15, 33.57], [-1.26, 1.78, 33.44], [-0.44, 6.5, 32.45], [-2.08, 4.18, 32.44], [-1.26, 1.78, 30.9], [-9.65, 4.15, 30.97], [-2.09, 4.16, 29.58], [-0.42, 6.52, 29.58], [-9.65, 4.15, 28.22], [-1.26, 1.78, 28.22], [-0.42, 6.53, 26.84], [-2.1, 4.15, 26.84], [-1.26, 1.78, 25.44], [-9.65, 4.14, 25.49], [-2.16, 4.13, 24.16], [-0.36, 6.55, 24.16], [-9.68, 4.1, 22.83], [-1.26, 1.78, 22.69], [-0.48, 6.55, 21.53], [-2.03, 4.13, 21.53], [-2.94, 6.53, 33.57], [-4.61, 4.15, 33.44], [-3.79, 1.75, 32.45], [-5.44, 6.55, 32.44], [-4.62, 4.15, 30.9], [-2.93, 6.53, 30.97], [-5.45, 6.53, 29.58], [-3.78, 1.77, 29.58], [-2.94, 6.53, 28.22], [-4.61, 4.15, 28.22], [-3.77, 1.78, 26.84], [-5.45, 6.53, 26.84], [-4.63, 4.15, 25.48], [-2.94, 6.53, 25.49], [-5.46, 6.56, 24.14], [-3.8, 1.79, 24.01], [-2.91, 6.58, 22.83], [-4.62, 4.03, 22.59], [-3.72, 1.79, 20.7], [-5.38, 6.49, 21.53], [-6.29, 1.78, 33.57], [-7.97, 6.52, 33.44], [-7.15, 4.13, 32.45], [-8.79, 1.8, 32.44], [-7.97, 6.53, 30.9], [-6.29, 1.78, 30.97], [-8.81, 1.78, 29.58], [-7.14, 4.14, 29.58], [-6.29, 1.78, 28.22], [-7.97, 6.53, 28.22], [-7.13, 4.15, 26.84], [-8.81, 1.78, 26.84], [-7.96, 6.52, 25.48], [-6.29, 1.78, 25.43], [-8.79, 1.76, 24.01], [-7.12, 4.12, 24.14], [-6.29, 1.78, 22.57], [-7.97, 6.65, 22.59], [-7.2, 4.19, 21.53], [-8.87, 1.77, 20.7]], "largest_force_eV_per_A": 0.074}, "run_times": ["structure search with the learned potential PET-MAD and D3 (124 atoms): 371 s on 16 vCPUs (AMD EPYC).", "r²SCAN+rVV10 relaxation of a slab in our DFT code, 7 runs (60 to 124 atoms): 52 to 444 s each on 16 vCPUs (AMD EPYC).", "r²SCAN+rVV10 single point of a slab in our DFT code, 3 runs (124 atoms): 230 to 542 s each on 60 vCPUs (AMD EPYC, Intel Xeon).", "r²SCAN+rVV10 single point of a slab in our DFT code, 4 runs (60 to 64 atoms): 92 to 146 s each on 16 vCPUs (AMD EPYC)."]}